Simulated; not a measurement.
{"formula": "Sc2PdGe2", "space_group": "C2/m", "property": "band gap", "method": {"name": "HSE06, without phonons or spin–orbit coupling", "program": "dft", "known_error": "In our tests HSE06 closed several narrow gaps, of up to 0.3 eV, and an optical one of 0.75 eV. A zero can also be false where the real crystal has a lower symmetry."}, "caution": "The crystal's structure or ground state is in some doubt; see the notes after the results.", "structure": {"cell": {"a": 10.232, "b": 4.127, "c": 9.696, "beta": 117.54}, "sites": [["Sc", "4i", 0.0019, 0, 0.3251], ["Sc", "4i", 0.1808, 0, 0.1033], ["Pd", "4i", 0.2823, 0, 0.6415], ["Ge", "4i", 0.3648, 0, 0.4228], ["Ge", "4i", 0.4676, 0, 0.1152]], "relaxed_in": "r²SCAN", "starting_structure": "a guess, made by putting other elements into a known structure and scaling its cell"}, "values": {"band_gap_eV": 0.0, "sizes_of_the_largest_moments_within_atomic_spheres_μB": {"Sc": 0.14}}, "ground_state": {"method": "r²SCAN", "program": "dft", "energy_above_hull_meV_per_atom": 24, "band_gap_eV": 0.0, "magnetic_order": "ferromagnetic"}, "notes_on_the_results": {"notes": ["Neither spin has a gap at the Fermi level in HSE06.", "The remaining notes are on the crystal's structure and ground state.", "DFT often gives a metal weak moments that the real one lacks, so this one's may not be real."]}, "run_times": {"this_property": ["HSE06 single point with band energies (10 atoms, 100 k-points, bands at 8 k-points, spin-polarised): 2.4 min on 16 vCPUs (Intel Xeon)."]}}